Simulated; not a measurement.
{"formula": "PdSiSe3", "space_group": "C2/m", "property": "Seebeck coefficient against doping and temperature", "of": {"carriers": "electrons"}, "method": {"name": "Boltzmann equation at a constant relaxation time, on r²SCAN's bands with spin–orbit coupling and without rVV10", "program": "The DFT code and BoltzTraP2 26.3.1", "known_error": "In our only tests with gaps over 1 eV in r²SCAN, on three oxides and TiCoSb, whose gaps reach 2.2 eV, it fell short of all 14 measured coefficients, typically by a third. Our checks add no k-points between the lines that a note describes, so a value can occasionally be off by several times what they show, above all where many bands cross near an edge, as in a supercell."}, "notes": ["Each mass is that of one parabolic band with as many electrons and the same conductivity or Seebeck coefficient. Those are of the electrons alone, and count the undoped crystal's own among them.", "The values without an axis are for grains of all orientations side by side. In so low a symmetry the axes are the conductivity's principal ones, which are found anew at each doping and temperature.", "While one sign of carrier conducts, the coefficient depends on how the relaxation time changes with energy, and not on its length. The second set of values has scattering in proportion to the density of states, which in doped crystals missed measurements by more, nearly always falling short, and sometimes had the wrong sign.", "The highest power factor is sought among the dopings of 10¹⁷ to 10²¹ per cm³ that give the coefficient the carriers' own sign, and leave the Fermi level within 0.5 eV of the gap.", "Doping only moves the Fermi level in the static crystal's bands, which is crude at 10²¹ per cm³. Phonon drag and polarons are left out, and whether the crystal can be so doped or so heated isn't calculated.", "The remaining notes are on the crystal's structure and ground state.", "The gap in r²SCAN+rVV10 is typically 20 to 30% too narrow, by our tests."], "caution": "Some of these results are doubtful; see the notes after them.", "structure": {"cell": {"a": 14.609, "b": 3.579, "c": 9.484, "beta": 105.62}, "sites": [["Pd", "4i", 0.1099, 0, 0.4716], ["Si", "4i", 0.4145, 0, 0.1965], ["Se", "4i", 0.1286, 0, 0.9604], ["Se", "4i", 0.3211, 0, 0.3549], ["Se", "4i", 0.4241, 0, 0.7116]], "relaxed_in": "r²SCAN+rVV10", "starting_structure": "a calculated one, made by putting other elements into a structure from the Materials Project or the Crystallography Open Database and relaxing it with the learned potential PET-OMat"}, "values": {"net_doping_per_cm3": [1e+18, 1e+19, 1e+20, 1e+21], "seebeck_coefficient_microvolt_per_K": {"300 K": [-467, -273, -114, -41], "600 K": [-580, -383, -202, -83], "900 K": [-629, -456, -267, -118]}, "seebeck_coefficient_with_scattering_by_density_of_states_microvolt_per_K": {"300 K": [-406, -213, -55, -1], "600 K": [-498, -302, -119, -7], "900 K": [-553, -364, -174, -28]}, "seebeck_coefficient_by_axis_microvolt_per_K": {"best conducting": {"300 K": [-472, -279, -121, -49], "600 K": [-594, -397, -217, -96], "900 K": [-655, -475, -286, -134]}, "second": {"300 K": [-465, -271, -110, -27], "600 K": [-569, -372, -189, -59], "900 K": [-610, -436, -245, -89]}, "third": {"300 K": [-450, -255, -90, -34], "600 K": [-549, -352, -171, -74], "900 K": [-528, -425, -238, -106]}}, "conductivity_over_relaxation_time_1e18_per_ohm_m_s": {"300 K": [0.062, 0.62, 5.5, 33], "600 K": [0.051, 0.5, 4.6, 30], "900 K": [0.043, 0.4, 3.8, 27]}, "conductivity_over_relaxation_time_by_axis_1e18_per_ohm_m_s": {"best conducting": {"300 K": [0.087, 0.87, 8.0, 59], "600 K": [0.076, 0.76, 7.2, 56], "900 K": [0.069, 0.65, 6.2, 50]}, "second": {"300 K": [0.082, 0.81, 7.1, 34], "600 K": [0.064, 0.63, 5.7, 31], "900 K": [0.05, 0.46, 4.3, 26]}, "third": {"300 K": [0.018, 0.17, 1.3, 4.5], "600 K": [0.012, 0.11, 0.96, 4.5], "900 K": [0.0088, 0.078, 0.71, 4.1]}}, "undoped_seebeck_coefficient_microvolt_per_K": {"600 K": -635, "900 K": -450}, "undoped_seebeck_coefficient_with_scattering_by_density_of_states_microvolt_per_K": {"600 K": -908, "900 K": -616}, "undoped_seebeck_coefficient_by_axis_microvolt_per_K": {"best conducting": {"600 K": -830, "900 K": -574}, "second": {"600 K": -647, "900 K": -461}, "third": {"600 K": 115, "900 K": 130}}, "undoped_conductivity_over_relaxation_time_1e18_per_ohm_m_s": {"600 K": 0.00016, "900 K": 0.012}, "undoped_conductivity_over_relaxation_time_by_axis_1e18_per_ohm_m_s": {"best conducting": {"600 K": 0.00022, "900 K": 0.018}, "second": {"600 K": 0.0002, "900 K": 0.014}, "third": {"600 K": 6e-05, "900 K": 0.004}}, "undoped_carriers_of_each_sign_per_cm3": {"600 K": 2500000000000000.0, "900 K": 2.4e+17}, "fermi_level_above_the_conduction_band_bottom_eV": {"300 K": [-0.07, -0.01, 0.08, 0.27], "600 K": [-0.22, -0.09, 0.04, 0.25], "900 K": [-0.39, -0.21, -0.02, 0.22]}, "conductivity_mass_in_electron_masses": {"300 K": [0.45, 0.46, 0.51, 0.86], "600 K": [0.56, 0.56, 0.61, 0.93], "900 K": [0.71, 0.71, 0.75, 1.0]}, "seebeck_mass_in_electron_masses": {"300 K": [0.81, 0.82, 0.91, 1.4], "600 K": [0.98, 0.98, 1.1, 1.4], "900 K": [1.2, 1.2, 1.2, 1.5]}, "highest_power_factor_over_relaxation_time_1e10_W_per_m_K2_s": {"300 K": 7.1, "600 K": 22, "900 K": 38}, "doping_at_that_power_factor_per_cm3": {"300 K": 9e+19, "600 K": 4e+20, "900 K": 6e+20}, "seebeck_coefficient_at_that_power_factor_microvolt_per_K": {"300 K": -120, "600 K": -121, "900 K": -142}, "gap_of_these_bands_eV": 1.14}, "ground_state": {"method": "r²SCAN+rVV10", "program": "dft", "energy_above_hull_meV_per_atom": 0, "magnetic_order": "none"}, "notes_on_the_results": {"notes": ["The undoped crystal's own electrons and holes change the coefficient by 10 μV/K or more up to 10¹⁸ per cm³ at 900 K, and the second set's often at heavier doping and lower temperature too. Those values hang on the gap, and on giving electrons and holes the same relaxation time. r²SCAN usually makes a gap too narrow.", "The bands have a gap of 1.14 eV, against a gap of 1.15 eV without spin–orbit coupling.", "Within 0.3 eV of their bottom, the conduction bands have minima at a point near k = (0.01, 0.23, −0.5) (2 valleys). Here k is in the reciprocal axes of the conventional cell. Valleys with a barrier of under 15 meV between them count as one. Where two bands cross, the interpolation can make the crossing look like a valley.", "The sums count the calculated bands' states within 1.2 eV of the band edges, with BoltzTraP2's limit on the Fermi function's argument (fd._FD_XMAX) set to 60. For the second set, our script finds the mean squared velocity at each energy in bins of 0.005 meV, on up to eight randomly shifted k-meshes.", "BoltzTraP2 interpolated the bands from 1,957 k-points that symmetry leaves distinct, and misses further points near the edges by about 1 meV. The crystal's lattice planes lie up to 9.1 Å apart, so each k-point near a band edge was put on a line of 16 across the zone, at right angles to those planes. As a check, the sums were repeated with lines of half as many, and with a Fourier series that is smoother from one line to the next, each time with other random shifts. That changes the given tables of Seebeck coefficients and conductivities by 2% or less, with a coefficient's size taken as at least 86 μV/K and at most 500.", "The undoped values hang on the gap, and the coefficient above all on the assumption that electrons and holes have the same relaxation time. At 600 K they hold only for a perfect crystal, since a real one's defects can outnumber so few carriers. At 300 K so few carriers cross the gap that they aren't given."]}, "run_times": {"this_property": ["r²SCAN single point, 2 runs (10 atoms): 8 s (60 k-points) and 17 s (180 k-points) on 4 vCPUs.", "r²SCAN single point with band energies, 4 runs (10 atoms, 60 k-points): from 9 s (bands at 41 k-points) to 39 s (bands at 89 k-points) on 4 vCPUs, summing to 75 s.", "r²SCAN+SOC single point with band energies, 3 runs (10 atoms, 60 k-points): from 11 s (bands at 56 k-points) to 44 s (bands at 225 k-points) on 16 vCPUs, summing to 91 s.", "r²SCAN+SOC single point with band energies, 7 runs (10 atoms, 60 k-points): from 45 s (bands at 228 k-points) to 2.7 min (bands at 227 k-points) on 16 vCPUs (Intel Xeon), summing to 13 min.", "BoltzTraP2, band interpolation and Boltzmann transport, 3 runs (10 atoms, 10 bands): from 24 s (989 irreducible k-points) to 42 s (1,957 irreducible k-points) on 4 vCPUs (Intel Xeon), summing to 1.7 min.", "BoltzTraP2, band interpolation and search for valleys (10 atoms, 10 bands, 371 irreducible k-points): 4 s on 4 vCPUs (AMD EPYC).", "Together these used 4.0 vCPU-hours."]}}